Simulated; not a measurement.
{"material": "amorphous P₁₃S₆₃Se₂₄", "nominal_atomic_percent": {"P": 13.0, "S": 63.0, "Se": 24.0}, "how_its_cells_were_made": "A learned potential (a NEP) cooled 6 melts of about 100 atoms (starting temperature 1200 K) at 0.7 K/ps, under 0.3 GPa, and another, PET-MAD, annealed them. VASP, in r²SCAN+rVV10 without spin, then relaxed each glass's atoms and volume at 0 K. The melts were cooled under a load, which was chosen to bring six trial glasses near their measured densities. So fast a quench leaves more disorder than a real glass has, and the composition may really crystallise or unmix.", "cell": "Number 3 of 6. One cell's values scatter about the glass's.", "atoms_in_the_cell": {"P": 14, "S": 64, "Se": 24}, "structure": {"method": "A learned potential's quench, last relaxed in r²SCAN+rVV10 by our DFT code.", "cubic_cell_side_angstrom": 14.064, "positions_angstrom": {"P": [[3.08, 8.09, 0.63], [0.3, 1.14, 2.13], [0.18, 4.29, 3.75], [9.69, 5.6, 5.92], [11.1, 5.22, 2.91], [11.32, 2.95, 10.18], [5.35, 7.36, 11.56], [2.26, 7.98, 6.33], [7.26, 10.22, 6.93], [1.49, 12.57, 3.74], [7.71, 2.96, 0.4], [13.26, 8.16, 11.66], [2.53, 4.68, 6.82], [9.92, 11.77, 5.74]], "S": [[8.78, 1.48, 13.8], [6.03, 0.07, 11.07], [1.79, 13.41, 9.21], [1.77, 5.78, 3.84], [8.49, 1.38, 3.43], [12.96, 4.2, 10.66], [11.68, 1.04, 11.1], [2.88, 11.34, 0.02], [4.67, 12.41, 0.72], [6.21, 11.74, 13.76], [8.23, 6.3, 4.77], [9.35, 12.32, 11.4], [8.86, 4.79, 0.5], [7.97, 13.52, 2.95], [2.39, 1.39, 13.09], [0.19, 11.36, 3.01], [3.28, 5.65, 9.64], [7.32, 6.76, 12.19], [1.2, 6.24, 7.12], [4.99, 2.27, 5.89], [2.02, 12.69, 11.1], [4.3, 5.3, 7.77], [3.84, 9.16, 2.36], [5.62, 9.37, 6.38], [13.43, 0.65, 3.96], [1.6, 3.04, 7.28], [13.11, 5.74, 2.62], [7.77, 11.89, 5.73], [4.7, 7.6, 3.38], [8.42, 9.4, 13.97], [8.95, 8.98, 6.74], [0.15, 9.89, 8.15], [0.63, 7.37, 10.64], [7.42, 1.54, 10.48], [10.86, 7.33, 9.66], [11.57, 8.25, 1.54], [6.11, 3.73, 13.59], [10.7, 4.07, 4.55], [6.7, 9.93, 0.78], [3.18, 11.65, 4.59], [0.91, 0.02, 5.18], [11.43, 2.53, 8.07], [11.84, 13.87, 9.42], [12.91, 1.08, 8.23], [11.68, 9.04, 10.45], [8.07, 8.67, 12.04], [10.77, 4.28, 1.05], [10.87, 7.74, 13.75], [11.1, 12.14, 2.58], [4.1, 6.25, 0.58], [3.25, 4.73, 4.78], [5.23, 13.49, 9.32], [12.99, 0.93, 0.78], [7.88, 0.88, 7.17], [5.64, 7.99, 9.57], [11.3, 7.08, 6.12], [9.8, 3.96, 10.79], [9.26, 4.77, 7.61], [4.58, 5.34, 11.14], [6.97, 2.54, 7.16], [10.82, 13.45, 5.94], [10.26, 10.45, 7.37], [12.32, 6.66, 12.82], [13.96, 10.55, 6.27]], "Se": [[3.51, 0.79, 8.9], [1.35, 3.16, 2.16], [5.32, 10.2, 9.75], [1.04, 7.54, 0.53], [13.83, 9.86, 13.15], [3.57, 12.94, 6.35], [0.88, 3.28, 10.46], [1.4, 3.31, 12.78], [7.43, 10.94, 9.17], [10.03, 7.24, 2.97], [3.69, 9.6, 13.04], [5.13, 0.34, 5.11], [10.49, 10.49, 3.89], [12.19, 6.54, 8.06], [6.28, 3.04, 9.51], [10.67, 11.52, 12.78], [0.45, 8.71, 5.12], [6.92, 2.63, 2.53], [12.86, 11.64, 11.86], [9.3, 12.66, 1.41], [2.26, 14.0, 2.12], [0.83, 13.92, 12.53], [2.36, 9.47, 8.0], [5.92, 6.68, 1.78]]}}, "density": {"method": "The volume that VASP's r²SCAN+rVV10 gave after the learned potential's quench.", "known_error": "It was about 4% under the measured density in 32 chalcogenide glasses and films.", "g_per_cm3": 2.62}, "thermal_conductivity": {"method": "Calculated by the harmonic theory of Allen and Feldman, in r²SCAN+rVV10 without spin, by our plane-wave PAW DFT code. That relaxed the cell's atoms again at its volume, to 0.003 eV/Å, and found its force constants by perturbation theory, at 300 eV and Γ. They were interpolated to 4×4×4 wavevectors. The long-ranged forces of the Born charges are left out in this cell, where the filled and empty levels at that k-point, which may be a defect's, lie within 0.5 eV, and the levels there are smeared by 0.05 eV. A mode's diffusivity sums its couplings to the others by the heat flux, and we gave that sum's delta function a Gaussian's standard deviation of 0.59 meV, which is four spacings of the lower half of the modes. The modes have Bose–Einstein statistics, and the structure is frozen at every temperature. Anharmonicity, the long free paths of sound waves, any electrons' heat and a film's interfaces are left out.", "known_error": "It usually reads low, and it failed its check on changes. For about 35 chalcogenide glasses and films at room temperature, it gave a median of about 0.75 of the measured value, and 0.6 to 1.15 for eight in ten. Most bulk selenides read about 0.7, as did Ge₂Sb₂Te₅, the best-measured film, while one laboratory's films and two Te-rich glasses mostly read high. It followed the changes among bulk Ge–Ga–Se glasses, but among like tellurides it did worse than assuming none. Other temperatures are unchecked, and many such glasses soften or crystallise below 600 K.", "at_300_k_w_per_m_k": 0.15, "along_x_y_and_z_at_300_k_w_per_m_k": [0.14, 0.146, 0.164], "by_temperature_w_per_m_k": {"100 K": 0.134, "150 K": 0.143, "200 K": 0.147, "250 K": 0.149, "300 K": 0.15, "400 K": 0.152, "500 K": 0.152, "600 K": 0.153}}, "run_times": ["r²SCAN+rVV10 relaxation, perturbation theory and Allen–Feldman sums in our DFT code (102 atoms): 578 s on 16 vCPUs (AMD EPYC)."]}